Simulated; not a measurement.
{"material": "amorphous Zn₆₄Si₂₈In₈ oxide", "family": "amorphous oxide semiconductors", "design": {"base": "Zn", "second": "Si", "second_percent": 28, "third": "In", "third_percent": 8, "fourth": null, "fourth_percent": 0}, "nominal_atomic_percent": {"In": 3.45, "O": 56.9, "Si": 12.07, "Zn": 27.59}, "method": "The learned potential PET-MAD-S 1.6 cooled 6 melts of about 102 atoms (starting temperature 3400 to 3900 K) at 75 to 85 K/ps, with its pressure corrected to DFT's, to 45% of their starting temperature, and then to 300 K in a few ps. r²SCAN+rVV10 then relaxed each glass's atoms and volume at 0 K. Springs kept the hot anions from pairing. So fast a quench leaves more disorder than a real glass has, and the composition may really crystallise or unmix. VASP then calculated the cells in r²SCAN+rVV10 at one k-point, without spin. A cell counts as relaxed if no force is over 0.15 eV/Å. A learned potential proposes how the ions follow a strain or a field, and directions in which it slides are pinned. That can leave one cell's modulus a fifth too high. The moduli are Voigt's averages, an upper bound. Neighbours are counted within 1.32 times the cation's usual distance to its three nearest anions, and their means are over the cations. The mean bond length averages each kind of bond's median. The formation energy is from the elements' crystals and molecules, whose runs had their own cutoff and k-meshes, with no correction. The electrons' responses are plain r²SCAN's. ε∞ is from our DFT code, by perturbation theory on a 3×3×3 mesh, with the cells as VASP had relaxed them. The ions' part of κ is VASP's, with Born charges from a finite field at one k-point. The spectrum is VASP's, of independent electrons on a 3×3×3 mesh, with the empty bands raised by HSE06's shift. Tauc's line is fitted where α is 30,000 to 200,000 per cm, and no gap is given where it ends well below the cells' lowest transitions. The index is at 633 nm, from our DFT code's ε∞, with that spectrum's dispersion.", "check_against_measurements": {"summary": "Against measurements on dense films and bulk glasses of oxides and oxynitrides, this method's mean error, and its root-mean-square error in a change, were: density 1% low and 5% (45 cases); Young's modulus 18% low and 21% (29 cases); index 1% high and 3% (34 cases); dielectric constant κ 3% low and 37% (76 cases); Tauc gap 13% low and 23% (31 cases, and 1 with no value). Over amorphous materials of all sorts, they were 1% high and 2% for 50 bond lengths, and 1% high and 13% for 53 coordination numbers. No formation energy or thermal conductivity was compared. Those cases had ε∞ from VASP's finite field at one k-point, so the index and κ with our DFT code's ε∞ haven't been compared with measurements.", "properties": {"density": {"bar": "met", "least_change_taken_as_resolved": "12%"}, "Young's modulus": {"bar": "missed, with an error in a change of 21% (23% among films), against a bar of 11% and 64% for predicting no change", "least_change_taken_as_resolved": "26%"}, "refractive index": {"bar": "missed, with an error in a change of 4.1% among films, against a bar of 3.5% and 19% for predicting no change", "least_change_taken_as_resolved": "7%"}, "dielectric constant κ": {"bar": "missed, with an error in a change of 37% (45% among films), against a bar of 15% and 90% for predicting no change", "least_change_taken_as_resolved": "57%"}, "mean bond length": {"bar": "missed, with an error in a change of 2.7% among films, against a bar of 2% and 22% for predicting no change", "least_change_taken_as_resolved": "4%"}, "mean coordination number": {"bar": "missed, with an error in a change of 13% (15% among films), against a bar of 10% and 69% for predicting no change", "least_change_taken_as_resolved": "17%"}}}, "density_g_per_cm3": {"mean": 4.582, "standard_error": 0.057, "cells": 6}, "youngs_modulus_gpa": {"mean": 81.436, "standard_error": 2.382, "cells": 6}, "refractive_index": {"mean": 1.842, "standard_error": 0.018, "cells": 4}, "static_dielectric_constant": {"mean": 9.867, "standard_error": 0.487, "cells": 4}, "mean_coordination": {"mean": 4.259, "standard_error": 0.029, "cells": 6}, "mean_bond_length_angstrom": {"mean": 1.91, "standard_error": 0.007, "cells": 6}, "formation_energy_ev_per_atom": {"mean": -2.075, "standard_error": 0.008, "cells": 6}, "reuss_lower_bound_on_youngs_modulus_gpa": 69.655, "neighbours": {"In": {"O": {"number": 5.455, "median_distance_angstrom": 2.15}}, "O": {"In": {"number": 0.346, "median_distance_angstrom": 2.15}, "Si": {"number": 0.844, "median_distance_angstrom": 1.633}, "Zn": {"number": 2.037, "median_distance_angstrom": 1.985}}, "Si": {"O": {"number": 4.014, "median_distance_angstrom": 1.633}}, "Zn": {"O": {"number": 4.208, "median_distance_angstrom": 1.985}}}, "notes_on_the_results": {"remarks": ["HSE06's highest filled and lowest empty levels at Γ, which may be a defect's, lie 2.99, 3.25, 3.50, 3.28 eV apart in the cells. It puts the six levels on each side of the gap 1.29 eV further apart, on average, than r²SCAN does.", "No Tauc gap is given, since the fitted line ends below the cells' lowest transitions.", "The cells' own indices are 1.884, 1.829, 1.800, 1.853, and those cells' mean density is 4.575 g/cm³."]}, "run_times": ["r²SCAN response to a field in our DFT code, 4 runs (100 to 102 atoms): 25 to 28 s each on one H100."]}